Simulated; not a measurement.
{"formula": "RhPt7", "space_group": "Fm-3m", "property": "optical response and colour of a metal", "method": {"name": "r²SCAN", "program": "dft", "known_error": "In our tests on 21 metals, its reflectance near 633 nm missed the measured one by 4 percentage points in the median, but by 19 to 28 in copper, TiN and AuAl₂, and in an earlier test by 38 in VN."}, "notes": ["The spectrum is that of independent particles, without local fields or spin–orbit coupling. The free electrons' damping isn't calculated, but taken as 0.1 eV. The transitions between bands are smeared by 0.1 eV, and their lifetimes, which would smooth peaks and dips, are left out.", "A reflectance is a flat surface's at normal incidence, and the colour is that of its mirror reflection in daylight. They and ε are means over polarisations. The film is free-standing and has that mean ε, and the sunlight is AM1.5G. The sphere is far smaller than the wavelength, and a value for a range is a mean over photon energy.", "These are the figures of the magnetic order that is given, and can change much with that order. The plasma energy and colour can be far off if the moments are false.", "The lowest plasmon is taken as the first energy at which ε₁ rises through zero with an ε₂ under 2, or under 5 if that zero is sharp."], "caution": "The crystal's structure or ground state is in some doubt; see the notes after the results.", "values": {"unscreened_plasma_energy_of_free_electrons_eV": 7.51, "lowest_plasmon_eV": null, "interband_onset_eV": null, "reflectance_percent": {"450 nm": 72, "550 nm": 77, "633 nm": 77, "650 nm": 78}, "permittivity_at_633_nm": {"ε1": -24, "ε2": 24}, "interband_ε2": {"0.5 eV": 112, "0.75 eV": 69, "1 eV": 50, "1.25 eV": 40, "1.5 eV": 33, "2 eV": 23, "3 eV": 11, "5 eV": 4.3}, "plasmonic_quality_−ε1/ε2_at_633_nm": 1.0, "colour_CIELAB": {"L*": 90, "a*": -1, "b*": 3, "C*": 3}, "sunlight_absorbed_by_an_opaque_piece_percent": 20, "daylight_through_a_10_nm_film_percent": 16, "absorption_of_a_small_sphere_in_water_um2_per_um3": {"400 to 700 nm": 10, "700 to 1350 nm": 1.9}, "mean_interband_ε2_from_800_to_2500_nm": 55}, "structure": {"cell": {"a": 7.855}, "sites": [["Rh", "4a", 0, 0, 0], ["Pt", "4b", 0.5, 0.5, 0.5], ["Pt", "24d", 0, 0.25, 0.25]], "relaxed_in": "r²SCAN", "starting_structure": "a calculated one from the Open Quantum Materials Database"}, "ground_state": {"method": "r²SCAN", "program": "dft", "energy_above_hull_meV_per_atom": 9, "magnetic_order": "ferromagnetic"}, "notes_on_the_results": {"notes": ["The mean ε₁ first rises through zero at 6.41 eV, but with an ε₂ of 3.1 that is too damped to count as a plasmon. With such a loss a zero counts only if its width is under a fifth of its energy, and this one's width is 2.35 eV. The mean ε has no plasmon up to 24 eV.", "The mean ε₂ of the transitions between bands is already over 1 at 0.3 eV, the lowest energy that is looked at, so no onset is given.", "The absorption of a small sphere of it in water has no strong, clear peak between 0.5 and 5 eV, but rises to 124 μm² per μm³ by 5 eV. The sphere's plasmon needs ε₁ near −3.5 and a small ε₂.", "The remaining notes are on the crystal's structure and ground state.", "DFT often gives a metal weak moments that the real one lacks, so this one's may not be real.", "The ground state leaves out spin–orbit coupling, which is strong on Rh, and can change or remove the moments, and with them the order and any gap."]}, "run_times": {"this_property": ["r²SCAN single point with independent-particle optics (8 atoms, 9×9×9 k-mesh, 153 bands, k·p interpolation between the k-points, spin-polarised): 1.8 min on 4 vCPUs (AMD EPYC)."]}}